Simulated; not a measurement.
{"formula": "Au4SnSb3", "space_group": "Imm2", "property": "Mössbauer parameters", "of": {"nucleus": "197Au"}, "method": {"name": "r²SCAN", "program": "dft", "known_error": "Those of linear gold(I) were 11 to 38% too small, and those of square-planar gold(III) up to 1.9 mm/s off, most of all where the measured one is near zero."}, "notes": ["Spin–orbit coupling is left out, which can move the gradients at and beside Au, Sn and Sb. In our tests it moved some heavy elements' by next to nothing, and Bi's in Bi₂Se₃ by over half."], "caution": "The crystal's structure or ground state is in some doubt; see the notes after the results.", "values": {"sites": {"Au1": {"isomer_shift_mm_per_s": null, "quadrupole_splitting_mm_per_s": -0.7, "Vzz_1e21_V_per_m2": -6.03, "asymmetry": 0.76, "Vzz_axis": "along b (towards a neighbouring Au)"}, "Au2": {"isomer_shift_mm_per_s": null, "quadrupole_splitting_mm_per_s": -0.9, "Vzz_1e21_V_per_m2": -8.28, "asymmetry": 0.41, "Vzz_axis": "along b (towards a neighbouring Au)"}}}, "structure": {"cell": {"a": 4.416, "b": 11.179, "c": 7.651}, "sites": [["Au", "4d", 0, 0.1252, 0], ["Au", "4d", 0, 0.3758, 0.0058], ["Sn", "2a", 0, 0, 0.6691], ["Sb", "2b", 0, 0.5, 0.6676], ["Sb", "4d", 0, 0.2532, 0.3374]], "relaxed_in": "r²SCAN", "starting_structure": "a calculated one, made by putting other elements into a structure from the Materials Project or the Crystallography Open Database and relaxing it with the learned potential PET-OMat"}, "ground_state": {"method": "r²SCAN", "program": "dft", "energy_above_hull_meV_per_atom": 39, "magnetic_order": "none"}, "notes_on_the_results": {"notes": ["The parameters are for atoms at rest. Velocities are for the γ ray of 77.3 keV. The splitting has the sign of eQVzz, for the ground level's tabulated quadrupole moment Q of +547 mb (Stone, IAEA, INDC(NDS)-0833, 2021). A site's number counts its element's sites in the structure's order.", "At Au1 the isomer shift comes out as +1.51 mm/s.", "At Au2 the isomer shift comes out as +1.61 mm/s.", "By Löwdin's projections in the DFT code, Au1's d orbitals hold 9.63 electrons, and dxy + dx²−y² − (dxz + dyz)/2 − dz² is −0.01, with z along the axis of Vzz; Au2's d orbitals hold 9.64 electrons, and dxy + dx²−y² − (dxz + dyz)/2 − dz² is 0.00, with z along the axis of Vzz. These counts move charge from anions to cations, so they compare only between sites with like neighbours, and to about 0.03 electron. A positive imbalance makes Vzz more positive, but uneven p orbitals, which aren't counted, often outweigh it.", "The isomer shift is against a source in Pt, from the density at the nucleus by a straight line that is fitted to the measured shifts of 12 sites. It misses those by nearly a fifth of their range, so the shift isn't given as a value.", "The remaining notes are on the crystal's structure and ground state.", "Another structure of this formula, one from Alexandria in space group Pm-3m, lies 14 meV per atom below the crystal."]}, "run_times": {"this_property": ["r²SCAN single point with electric field gradients (8 atoms, 2,160 k-points): 2.0 min on 4 vCPUs (Intel Xeon).", "r²SCAN single point with electric field gradients on a coarser k-mesh as a check (8 atoms, 1,080 k-points): 29 s on 4 vCPUs (AMD EPYC).", "r²SCAN single point (8 atoms, 540 k-points): 94 s on 4 vCPUs (Intel Xeon).", "Together these used 16 vCPU-minutes."]}}